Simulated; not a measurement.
{"formula": "La5Zn2O2", "space_group": "Ima2", "property": "plasma frequency and Fermi velocity", "method": {"name": "r²SCAN+rVV10", "program": "The DFT code and BoltzTraP2 26.3.1", "known_error": "In our tests on 28 metals, its plasma frequencies missed the measured ones by 13% in the median and were mostly too high, most of all in the magnets Fe and FeSn, at 1.7 and 2.6 times the measured."}, "notes": ["BoltzTraP2 interpolated the bands from 210 irreducible k-points. The sums over the Fermi surface are at 300 K, without spin–orbit coupling. The plasma frequency is Drude's, unscreened. All electrons are taken to have one mean free path λ, which isn't calculated. Correlations that make electrons heavier are left out."], "structure": {"cell": {"a": 18.608, "b": 6.943, "c": 7.24}, "sites": [["La", "4b", 0.25, 0.213, 0], ["La", "8c", 0.0237, 0.2429, 0.0237], ["La", "8c", 0.1379, 0.6092, 0.8039], ["Zn", "8c", 0.1279, 0.0337, 0.7543], ["O", "4a", 0, 0, 0.2807], ["O", "4b", 0.25, 0.0238, 0.2767]], "relaxed_in": "r²SCAN+rVV10", "starting_structure": "a calculated one from the Alexandria database"}, "values": {"plasma_frequency_eV": 1.78, "rms_fermi_velocity_1e5_m_per_s": 2.43, "resistivity_times_mean_free_path_1e-16_ohm_m2": 40.5, "lowest_plasma_frequency_eV": 1.54, "highest_plasma_frequency_eV": 1.99, "resistivity_times_mean_free_path_along_best_axis_1e-16_ohm_m2": 30.9, "resistivity_times_mean_free_path_along_worst_axis_1e-16_ohm_m2": 51.8}, "ground_state": {"method": "r²SCAN+rVV10", "program": "dft", "energy_above_hull_meV_per_atom": 74, "magnetic_order": "none"}, "notes_on_the_results": {"notes": ["The plasma frequency is 1.99 eV along b, 1.80 along c and 1.54 along a, with a root mean square of 1.78. On their own k-mesh, these sums have 0.54 states per eV and atom at the Fermi level.", "The resistivity times λ is 30.9 × 10⁻¹⁶ Ω m² along b, 44.6 along c and 51.8 along a, with a harmonic mean of 40.5.", "The remaining notes are on the crystal's structure and ground state.", "Started from a learned potential's guess instead, DFT relaxes the crystal into another form, with space group Ima2 and 26.18 Å³ per atom, which is 10 meV per atom lower, and which the energy above the hull doesn't count."]}, "run_times": {"this_property": ["r²SCAN+rVV10 single point with band energies, 5 runs (18 atoms, 120 k-points): from 29 s (bands at 34 k-points) to 2.4 min (bands at 320 k-points) on 16 vCPUs (AMD EPYC), summing to 7.0 min.", "BoltzTraP2, band interpolation and Boltzmann transport, 3 runs (18 atoms, 9 bands): from 2 s (34 irreducible k-points) to 2 s (210 irreducible k-points) on 4 vCPUs (AMD EPYC), summing to 6 s.", "Together these used 1.9 vCPU-hours."]}}